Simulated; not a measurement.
{"formula": "MgNiO2", "space_group": "P4/mmm", "property": "infrared spectrum", "method": {"name": "PBEsol+U (U = 6.2 eV on Ni), from the harmonic vibrations at Γ and the Born charges", "program": "dft", "known_error": "In our tests of r²SCAN on 200 measured infrared and Raman lines of 41 crystals, half of the frequencies were within 1.6% and nine in ten within 7%, soft ones worst, but no intensity was compared with a measurement; none of those tests was in PBEsol+U."}, "notes": ["The magnetic order has less symmetry than the atoms, and the modes are averaged over its domains, so any splitting that it causes is left out.", "The lines are at their harmonic, transverse frequencies. Stability away from Γ wasn't calculated. Intensities are areas, averaged over directions and for a mole of the formula as it's written. A relative one has the largest as 100. Brackets give the direction of the field that is absorbed. Only the main shares of the kinetic energy are given. A line with no motion named may still stretch bonds.", "The remaining notes are on the crystal's structure and ground state.", "In our tests on oxides of divalent Mn or Ni, the gap in r²SCAN with a U was mostly too narrow, by up to 1.8 eV.", "r²SCAN+U can choose the wrong magnetic order, or give one to a crystal that really has none."], "values": {"infrared_active_lines": 6, "strongest_line_cm-1": 390, "its_intensity_km_per_mol": 1449, "total_intensity_km_per_mol": 2295, "highest_polar_longitudinal_frequency_cm-1": 634, "lines": [{"frequency_cm-1": 220, "symmetry": "Eu (⊥ c)", "relative_intensity": 0, "raman_active": false, "kinetic_energy": "Mg 46%, Ni 35%, O 19%"}, {"frequency_cm-1": 323, "symmetry": "A2u (∥ c)", "relative_intensity": 2, "raman_active": false, "kinetic_energy": "Ni 46%, Mg 38%, O 16%"}, {"frequency_cm-1": 390, "symmetry": "Eu (⊥ c)", "relative_intensity": 100, "raman_active": false, "kinetic_energy": "O 74%", "motion": "stretches Ni–O"}, {"frequency_cm-1": 418, "symmetry": "A2u (∥ c)", "relative_intensity": 51, "raman_active": false, "kinetic_energy": "O 61%, Mg 36%", "motion": "stretches Ni–O and Mg–O"}, {"frequency_cm-1": 439, "symmetry": "Eu (⊥ c)", "relative_intensity": 5, "raman_active": false, "kinetic_energy": "O 79%, Mg 19%", "motion": "stretches Mg–O"}, {"frequency_cm-1": 509, "symmetry": "A2u (∥ c)", "relative_intensity": 0, "raman_active": false, "kinetic_energy": "O 95%", "motion": "stretches Mg–O"}]}, "structure": {"cell": {"a": 2.963, "c": 4.182}, "sites": [["Mg", "1a", 0, 0, 0], ["Ni", "1d", 0.5, 0.5, 0.5], ["O", "1b", 0, 0, 0.5], ["O", "1c", 0.5, 0.5, 0]], "relaxed_in": "r²SCAN+U (U = 2.4 eV on Ni)", "starting_structure": "a calculated one from the Open Quantum Materials Database"}, "ground_state": {"method": "r²SCAN+U", "program": "dft", "energy_above_hull_meV_per_atom": 0, "magnetic_order": "antiferromagnetic"}, "notes_on_the_results": {"notes": ["Perturbation theory here doesn't take r²SCAN+U with spin, so the crystal was relaxed again in PBEsol+U, with a U of 6.2 eV on Ni. These results are for that crystal, and the structure that is given is the one from which it began. The new cell is 0.2% larger, and its gap on the k-mesh is 3.36 eV.", "By symmetry, the optical modes are 3A2u + 3Eu, seen in infrared spectra alone.", "The Born charges, as means over directions and each element's atoms, are 2.02 for Mg, 2.08 for Ni and −2.05 for O."]}, "run_times": {"this_property": ["PBEsol+U single point, 2 runs (8 atoms, spin-polarised): 8 s (120 k-points) and 17 s (540 k-points) on 4 vCPUs.", "PBEsol+U relaxation (8 atoms, 120 k-points, spin-polarised, 4 steps): 12 s on 4 vCPUs (AMD EPYC).", "PBEsol+U single point with band energies, 2 runs (8 atoms, 540 k-points, spin-polarised): 14 s (bands at 39 k-points) and 26 s (bands at 143 k-points) on 4 vCPUs (Intel Xeon).", "PBEsol+U DFPT Γ-point phonons, permittivity and Born charges with their ground state (8 atoms, 120 k-points, 480-point k-mesh for the field's response in a reduced basis, spin-polarised): 89 s on 16 vCPUs (AMD EPYC).", "Together these used 29 vCPU-minutes."]}}